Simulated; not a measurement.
{"formula": "Cu2InAlTe4", "space_group": "I-4", "property": "Seebeck coefficient against doping and temperature", "of": {"carriers": "holes"}, "method": {"name": "Boltzmann equation at a constant relaxation time, on HSE06's bands with spin–orbit coupling, as our own script fitted them to its levels and r²SCAN's", "program": "The DFT code and BoltzTraP2 26.3.1", "known_error": "In our tests on 16 doped crystals with gaps under 1 eV in r²SCAN, it missed 66 measured coefficients by 20 μV/K in the median, and nine in ten by under 70."}, "notes": ["BoltzTraP2 interpolated the bands from 236 k-points that symmetry leaves distinct, and misses further points near the edges by about 1 meV.", "Each mass is that of one parabolic band with as many holes and the same conductivity or Seebeck coefficient.", "The values without an axis are for grains of all orientations side by side.", "While one sign of carrier conducts, the coefficient depends on how the relaxation time changes with energy, and not on its length. The second set of values has scattering in proportion to the density of states, which in doped crystals missed measurements by more, nearly always falling short, and sometimes had the wrong sign.", "Doping only moves the Fermi level in the static crystal's bands, which is crude at 10²¹ per cm³. Phonon drag and polarons are left out, and whether the crystal can be so doped or so heated isn't calculated.", "The remaining notes are on the crystal's structure and ground state.", "r²SCAN+rVV10 puts Cu's and Ag's filled d levels too high, so such a compound's gap is typically 0.6 to 1.1 eV too narrow, and can close.", "With spin–orbit coupling a gap in r²SCAN+rVV10 is usually too narrow, so it needn't be nearer the real one than the gap without."], "structure": {"cell": {"a": 6.106, "c": 12.182}, "sites": [["Cu", "2a", 0, 0, 0], ["Cu", "2c", 0, 0.5, 0.25], ["In", "2b", 0, 0, 0.5], ["Al", "2d", 0, 0.5, 0.75], ["Te", "8g", 0.2286, 0.2372, 0.1303]], "relaxed_in": "r²SCAN+rVV10", "starting_structure": "a calculated one, made by putting other elements into a structure from the Materials Project or the Crystallography Open Database and relaxing it with the learned potential PET-OMat"}, "values": {"net_doping_per_cm3": [1e+18, 1e+19, 1e+20, 1e+21], "seebeck_coefficient_microvolt_per_K": {"300 K": [445, 255, 98, 32], "600 K": [549, 353, 173, 63], "900 K": [613, 416, 229, 92]}, "seebeck_coefficient_with_scattering_by_density_of_states_microvolt_per_K": {"300 K": [348, 177, 56, 11], "600 K": [470, 277, 111, 22], "900 K": [534, 338, 157, 34]}, "seebeck_coefficient_by_axis_microvolt_per_K": {"a": {"300 K": [442, 254, 98, 32], "600 K": [549, 353, 174, 64], "900 K": [614, 417, 230, 92]}, "c": {"300 K": [451, 258, 97, 32], "600 K": [549, 353, 172, 63], "900 K": [613, 416, 229, 93]}}, "conductivity_over_relaxation_time_1e18_per_ohm_m_s": {"300 K": [0.059, 0.58, 5.5, 43], "600 K": [0.054, 0.54, 5.2, 42], "900 K": [0.05, 0.5, 4.9, 41]}, "conductivity_over_relaxation_time_by_axis_1e18_per_ohm_m_s": {"a": {"300 K": [0.06, 0.58, 5.5, 43], "600 K": [0.054, 0.54, 5.2, 42], "900 K": [0.05, 0.5, 4.9, 41]}, "c": {"300 K": [0.058, 0.58, 5.5, 43], "600 K": [0.055, 0.54, 5.2, 42], "900 K": [0.051, 0.5, 4.9, 41]}}, "undoped_seebeck_coefficient_microvolt_per_K": {"900 K": -192}, "undoped_seebeck_coefficient_with_scattering_by_density_of_states_microvolt_per_K": {"900 K": -388}, "undoped_seebeck_coefficient_by_axis_microvolt_per_K": {"a": {"900 K": -262}, "c": {"900 K": -6}}, "undoped_conductivity_over_relaxation_time_1e18_per_ohm_m_s": {"900 K": 0.0014}, "undoped_conductivity_over_relaxation_time_by_axis_1e18_per_ohm_m_s": {"a": {"900 K": 0.0015}, "c": {"900 K": 0.0012}}, "undoped_carriers_of_each_sign_per_cm3": {"900 K": 1.1e+16}, "fermi_level_below_the_valence_band_top_eV": {"300 K": [-0.06, 0.01, 0.11, 0.39], "600 K": [-0.19, -0.06, 0.08, 0.38], "900 K": [-0.34, -0.16, 0.04, 0.36]}, "conductivity_mass_in_electron_masses": {"300 K": [0.48, 0.48, 0.51, 0.65], "600 K": [0.52, 0.52, 0.55, 0.67], "900 K": [0.56, 0.56, 0.58, 0.69]}, "seebeck_mass_in_electron_masses": {"300 K": [0.68, 0.71, 0.75, 1.1], "600 K": [0.77, 0.77, 0.82, 1.1], "900 K": [0.85, 0.85, 0.88, 1.1]}, "highest_power_factor_over_relaxation_time_1e10_W_per_m_K2_s": {"300 K": 5.5, "600 K": 18, "900 K": 35}, "doping_at_that_power_factor_per_cm3": {"300 K": 5e+19, "600 K": 5e+20, "900 K": 7e+20}, "seebeck_coefficient_at_that_power_factor_microvolt_per_K": {"300 K": 134, "600 K": 85, "900 K": 108}, "with_a_coefficient_of_at_least_100_microvolt_per_K": {"highest_power_factor_over_relaxation_time_1e10_W_per_m_K2_s": {"600 K": 18}, "doping_at_that_power_factor_per_cm3": {"600 K": 4e+20}, "seebeck_coefficient_at_that_power_factor_microvolt_per_K": {"600 K": 101}}, "gap_of_these_bands_eV": 1.34}, "ground_state": {"method": "r²SCAN+rVV10", "program": "dft", "energy_above_hull_meV_per_atom": 2, "magnetic_order": "none"}, "notes_on_the_results": {"notes": ["The bands are r²SCAN's, corrected by a fit to HSE06's own levels at 36 k-points. Near the edges the fit misses a point that is left out of it by about 3 meV, on average.", "The bands have a gap of 1.34 eV, against a gap of 0.83 eV in r²SCAN with spin–orbit coupling.", "Within 0.3 eV of their top, the valence bands have maxima at Γ (one valley) and at Γ (one valley, 0.03 eV lower).", "The undoped values hang on the gap, and the coefficient above all on the assumption that electrons and holes have the same relaxation time. At 900 K they hold only for a perfect crystal, since a real one's defects can outnumber so few carriers. At 300 and 600 K the gap is too wide for the sums to give them.", "The highest power factor is sought among the dopings of 10¹⁷ to 10²¹ per cm³ that give the coefficient the carriers' own sign, and leave the Fermi level within 0.5 eV of the gap. At 600 K its coefficient is under 100 μV/K in size, so the carriers' own conduction of heat would leave a poor thermoelectric."]}, "run_times": {"this_property": ["r²SCAN single point, 2 runs (8 atoms): 8 s (4×4×4 k-mesh) and 15 s (200 k-points) on 4 vCPUs (AMD EPYC).", "r²SCAN single point with band energies, 2 runs (8 atoms, 4×4×4 k-mesh): 12 s (bands at 23 k-points) and 22 s (bands at 62 k-points) on 4 vCPUs (AMD EPYC).", "r²SCAN+SOC single point with band energies, 6 runs (8 atoms, 4×4×4 k-mesh): from 15 s (bands at 26 k-points) to 40 s (bands at 98 k-points) on 16 vCPUs (AMD EPYC), summing to 2.6 min.", "r²SCAN+SOC single point with band energies (8 atoms, 4×4×4 k-mesh, bands at 2 k-points): 24 s on 4 vCPUs (AMD EPYC).", "Gaussian-process model of a hybrid's correction to the bands, 3 runs: 1 to 2 s each on 4 vCPUs (AMD EPYC), summing to 4 s.", "HSE06+SOC single point with band energies, 2 runs (8 atoms, 16 k-points, light settings): 3.4 min (bands at 13 k-points) and 3.7 min (bands at 18 k-points) on 16 vCPUs (AMD EPYC).", "BoltzTraP2, band interpolation and Boltzmann transport (8 atoms, 14 bands, 236 irreducible k-points): 16 s on 4 vCPUs (AMD EPYC).", "BoltzTraP2, band interpolation and search for valleys (8 atoms, 14 bands, 236 irreducible k-points): 11 s on 4 vCPUs (AMD EPYC).", "Together these used 2.7 vCPU-hours."]}}